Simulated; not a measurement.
{"formula": "Na2Os2O7", "space_group": "Imma", "property": "electric field gradients and quadrupole couplings", "method": {"name": "r²SCAN", "program": "dft", "known_error": "These runs use the DFT code's usual PAW data, as the ground state did."}, "notes": ["The gradients are for atoms at rest. Vzz is the tensor's principal value of largest size. A coupling is the size of eQVzz/h, for the isotope's tabulated quadrupole moment Q (Stone, IAEA, INDC(NDS)-0833, 2021). A site's number counts its element's sites in the structure's order.", "Spin–orbit coupling is left out, which can move the gradients at and beside Os. In our tests it moved some heavy elements' by next to nothing, and Bi's in Bi₂Se₃ by over half.", "The gradients are those of the magnetic state, whose order, uneven filling of the orbitals or slight distortion can give a site a gradient or an asymmetry that the structure's symmetry forbids. Where it makes a site's atoms differ, the largest is given. An NQR line leaves out the hyperfine field of that order, which would split it.", "The gradient at Os depends on how its open d shell is filled, which spin–orbit coupling, left out here, can change. In our tests on four salts of Fe with nearly degenerate d orbitals, the splittings were mostly 1.6 to 3 times too large.", "The remaining notes are on the crystal's structure and ground state.", "Without a U, r²SCAN can turn an insulating oxide or halide with moments into a metal.", "The magnetic orders were compared without spin–orbit coupling, which is strong on Os, and can change which is lowest.", "r²SCAN can give a metal moments that are too large, or that the real one lacks, and can choose the wrong order."], "values": {"sites": {"Na1": {"Vzz_1e21_V_per_m2": 1.35, "asymmetry": 0.48, "isotope": "23Na", "quadrupole_coupling_size_MHz": 3.39, "highest_NQR_line_MHz": 1.76}, "Na2": {"Vzz_1e21_V_per_m2": 0.64, "asymmetry": 0.22, "isotope": "23Na", "quadrupole_coupling_size_MHz": 1.61, "highest_NQR_line_MHz": 0.812}, "Os1": {"Vzz_1e21_V_per_m2": -15.8, "asymmetry": 0.44, "Vzz_axis": "towards a neighbouring O", "isotope": "189Os", "quadrupole_coupling_size_MHz": 329, "highest_NQR_line_MHz": 170}, "Os2": {"Vzz_1e21_V_per_m2": -16.5, "asymmetry": 0.5, "Vzz_axis": "towards a neighbouring O", "isotope": "189Os", "quadrupole_coupling_size_MHz": 342, "highest_NQR_line_MHz": 178}, "O1": {"Vzz_1e21_V_per_m2": 6.42, "asymmetry": 0.12, "isotope": "17O", "quadrupole_coupling_size_MHz": 3.98, "highest_NQR_line_MHz": 1.19}, "O2": {"Vzz_1e21_V_per_m2": -3.63, "asymmetry": 0.44, "isotope": "17O", "quadrupole_coupling_size_MHz": 2.25, "highest_NQR_line_MHz": 0.651}, "O3": {"Vzz_1e21_V_per_m2": 7.72, "asymmetry": 0.28, "isotope": "17O", "quadrupole_coupling_size_MHz": 4.78, "highest_NQR_line_MHz": 1.41}}}, "structure": {"cell": {"a": 7.237, "b": 10.001, "c": 7.422}, "sites": [["Na", "4a", 0, 0, 0], ["Na", "4c", 0.25, 0.25, 0.25], ["Os", "4b", 0, 0, 0.5], ["Os", "4d", 0.25, 0.25, 0.75], ["O", "4e", 0, 0.25, 0.8204], ["O", "8h", 0, 0.0801, 0.2859], ["O", "16j", 0.2059, 0.1177, 0.5711]], "relaxed_in": "r²SCAN", "starting_structure": "a calculated one from the Alexandria database"}, "ground_state": {"method": "r²SCAN", "program": "dft", "energy_above_hull_meV_per_atom": 0, "magnetic_order": "antiferromagnetic"}, "notes_on_the_results": {"notes": ["By Löwdin's projections in the DFT code, Os1's d orbitals hold 5.61 electrons, and dxy + dx²−y² − (dxz + dyz)/2 − dz² is +0.74, with z along the axis of Vzz; Os2's d orbitals hold 5.64 electrons, and dxy + dx²−y² − (dxz + dyz)/2 − dz² is −0.22, with z along the axis of Vzz. These counts move charge from anions to cations, so they compare only between sites with like neighbours, and to about 0.03 electron. A positive imbalance makes Vzz more positive, but uneven p orbitals, which aren't counted, often outweigh it.", "At Na1, Na2, O1, O2 and O3, a coarser mesh of k-points may change the gradient by up to a quarter, or by 0.04 × 10²¹ V/m² where it is small.", "We haven't compared a gradient at Os1 and Os2 with measurement, so the known error doesn't cover it."]}, "run_times": {"this_property": ["r²SCAN single point with electric field gradients (44 atoms, 200 k-points, spin-polarised): 4.2 min on 16 vCPUs (Intel Xeon).", "r²SCAN single point with electric field gradients on a coarser k-mesh as a check (44 atoms, 96 k-points, spin-polarised): 87 s on 16 vCPUs (Intel Xeon).", "r²SCAN single point (44 atoms, 200 k-points, spin-polarised): 3.5 min on 16 vCPUs (Intel Xeon).", "Together these used 2.4 vCPU-hours."]}}